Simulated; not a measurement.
{"formula": "C9H8N2O", "space_group": "P2_1", "property": "band gap", "method": {"name": "HSE06, without phonons or spin–orbit coupling, but for the values that name the coupling", "program": "dft", "known_error": ""}, "notes": ["HSE06's band edges were sought on its k-mesh, at points where the ground state's bands lie at or near their edges, and where its own levels pointed to a narrower gap. So a place that symmetry doesn't fix is usually taken from those bands, and is only rough.", "Coordinates of k are in the reciprocal axes of the conventional cell."], "values": {"band_gap_eV": 3.4, "gap_type": "indirect", "valence_top_at": "Γ", "conduction_bottom_at": "near k = (0.06, 0, −0.34)", "least_direct_gap_eV": 3.44, "least_direct_gap_at": "near k = (0.02, 0, −0.26)", "band_gap_with_spin_orbit_eV": 3.4}, "structure": {"cell": {"a": 3.761, "b": 13.458, "c": 6.95, "beta": 97.07}, "sites": [["C", "2a", -0.007, 0, 0.3802], ["C", "2a", 0.0313, 0.3989, 0.5673], ["C", "2a", 0.0536, 0.8241, 0.3122], ["C", "2a", 0.1919, 0.2012, 0.264], ["C", "2a", 0.2234, 0.9333, 0.0891], ["C", "2a", 0.237, 0.1113, 0.1433], ["C", "2a", 0.3576, 0.9497, 0.9112], ["C", "2a", 0.3756, 0.1236, 0.9714], ["C", "2a", 0.434, 0.0429, 0.8516], ["H", "2a", 0.0862, 0.7141, 0.7156], ["H", "2a", 0.0237, 0.7466, 0.3526], ["H", "2a", 0.1403, 0.3841, 0.4334], ["H", "2a", 0.3452, 0.1948, 0.4072], ["H", "2a", 0.286, 0.2642, 0.1861], ["H", "2a", 0.3981, 0.884, 0.8271], ["H", "2a", 0.4547, 0.5545, 0.2835], ["H", "2a", 0.4478, 0.1982, 0.9322], ["O", "2a", 0.1135, 0.5707, 0.531], ["N", "2a", 0.1554, 0.016, 0.2024], ["N", "2a", 0.1705, 0.8396, 0.1412]], "relaxed_in": "r²SCAN+rVV10", "starting_structure": "a measured one from the Crystallography Open Database"}, "ground_state": {"method": "r²SCAN+rVV10", "program": "dft", "energy_above_hull_meV_per_atom": 211, "band_gap_eV": 2.73, "magnetic_order": "none"}, "notes_on_the_results": {"notes": ["Spin–orbit coupling doesn't change the gap in r²SCAN on this structure, and so is taken not to change HSE06's."]}, "run_times": {"this_property": ["HSE06 single point with band energies (40 atoms, 30 k-points, bands at 9 k-points): 51 s on 16 vCPUs (Intel Xeon).", "r²SCAN single point (40 atoms, 36 k-points): 27 s on 4 vCPUs (Intel Xeon).", "r²SCAN single point (40 atoms, 120 k-points): 27 s on 16 vCPUs (Intel Xeon).", "r²SCAN single point with band energies, 3 runs (40 atoms, 36 k-points): from 18 s (bands at 43 k-points) to 35 s (bands at 111 k-points) on 16 vCPUs (Intel Xeon), summing to 71 s.", "r²SCAN+SOC single point with band energies (40 atoms, 36 k-points, with a search for the band edges over many further k-points): 70 s on 16 vCPUs (AMD EPYC).", "Together these used 60 vCPU-minutes.", "Of these, the runs added for a study of the band edges with spin–orbit coupling (methods run: r²SCAN, r²SCAN+SOC) used 47 vCPU-minutes.", "A calculation may also rest on runs that weren't added for it."]}}